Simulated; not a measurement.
{"formula": "Cs4NiP2S8", "space_group": "P-1", "property": "relaxed structure and formation energy", "method": {"name": "r²SCAN+rVV10", "program": "dft"}, "notes": ["The hull is built from a list of measured and predicted phases of these elements, in the same method. Most of those were relaxed by a learned potential and then loosely by DFT, which in a few left the potential's cell as it was.", "In our tests the cohesive energies of 22 transition metals missed by 0.4 eV per atom on average, and a compound carries its elements' errors in proportion.", "A label such as Cs1 counts that element's sites, in the structure's order.", "Our list of phases has no other structure of this formula, so none was compared.", "The gap in r²SCAN+rVV10 is typically 20 to 30% too narrow, by our tests."], "structure": {"cell": {"a": 6.963, "b": 7.176, "c": 9.4, "alpha": 87.2, "beta": 72.22, "gamma": 83.56}, "sites": [["Cs", "2i", 0.2924, 0.2994, 0.1289], ["Cs", "2i", 0.2989, 0.7534, 0.4724], ["Ni", "1a", 0, 0, 0], ["P", "2i", 0.1512, 0.2529, 0.7368], ["S", "2i", 0.1408, 0.8071, 0.1386], ["S", "2i", 0.2018, 0.2469, 0.5145], ["S", "2i", 0.2273, 0.491, 0.7987], ["S", "2i", 0.2875, 0.015, 0.8194]], "relaxed_in": "r²SCAN+rVV10", "before_relaxation": {"source": "a guess, made by putting other elements into another crystal's structure, and relaxing or resizing it with learned potentials", "space_group": "P-1", "cell": {"a": 7.105, "b": 7.345, "c": 9.578, "alpha": 84.06, "beta": 76.62, "gamma": 83.89}, "sites": [["Cs", "2i", 0.257, 0.2936, 0.1412], ["Cs", "2i", 0.2973, 0.7545, 0.4773], ["Ni", "1a", 0, 0, 0], ["P", "2i", 0.1617, 0.2455, 0.7388], ["S", "2i", 0.1209, 0.7929, 0.1461], ["S", "2i", 0.197, 0.2445, 0.5246], ["S", "2i", 0.2596, 0.4683, 0.7925], ["S", "2i", 0.2738, 0.0026, 0.8349]]}}, "values": {"formation_energy_eV_per_atom": -1.035, "energy_above_hull_meV_per_atom": 0, "cohesive_energy_eV_per_atom": 3.68, "band_gap_eV": 1.58, "gap_is_direct": false, "least_direct_gap_eV": 1.62, "density_g_per_cm3": 3.4, "volume_Å3_per_atom": 29.62, "magnetic_order": "none", "dimensions_of_bonding": 3, "is_polar": false, "nearest_neighbours_Å": {"P–S": 2.01, "Ni–S": 2.2, "Cs–S": 3.45}, "neighbours": {"Cs1": "9 S at 3.47 to 4.07 Å and 1 Ni at 3.60 Å [2 more S at 4.62 to 4.73 Å]", "Cs2": "9 S at 3.45 to 3.82 Å and 1 P at 3.73 Å [2 more P at 4.18 to 4.30 Å]", "Ni": "4 S (2 at 2.20 and 2 at 2.21 Å) [NiS₄ square, angles 87 to 93°]", "P": "4 S (2 at 2.01 and 2 at 2.09 Å) and 1 Cs at 3.73 Å", "S1 and S4": "1 P at 2.09 Å, 1 Ni at 2.20 to 2.21 Å (P–S–Ni 88°) and 4 Cs at 3.62 to 3.99 Å", "S2 and S3": "1 P at 2.01 Å and 5 Cs at 3.45 to 4.07 Å"}, "lowest_mixture_of_other_formulas": [{"formula": "Cs3PS4", "space_group": "Pnma", "share_of_atoms": 0.533, "formation_energy_eV_per_atom": -1.246, "structure_is_from": "OQMD"}, {"formula": "Cs2NiP2S6", "space_group": "P2_1/c", "share_of_atoms": 0.367, "formation_energy_eV_per_atom": -0.867, "structure_is_from": "the Materials Project"}, {"formula": "NiS2", "space_group": "Pa-3", "share_of_atoms": 0.1, "formation_energy_eV_per_atom": -0.46, "structure_is_from": "the Materials Project"}], "energy_above_that_mixture_meV_per_atom": -6}, "notes_on_the_results": {"notes": ["DFT reaches this structure both by itself and after a learned potential has taken the relaxation's first steps. No distortion of lower symmetry was looked for, except any that an order of spins or orbitals brings, so the crystal may be unstable against one.", "Through its 4 S, Ni shares edges with 2 P. Through its 4 S, P shares an edge with 1 Ni. That count leaves out Cs.", "The formation energy is relative to bcc Cs, ferromagnetic fcc Ni, black P (measured enthalpies usually start from red P or else from white P, which lies higher) and orthorhombic S₈.", "No moments survive from a start with parallel spins.", "The band gap is indirect, from the zone-boundary point k = (0.5, 0, 0) to the zone-boundary point k = (0, 0.5, 0.5). The least direct gap lies at the zone-boundary point k = (0.5, 0.5, 0). Here k is in the reciprocal axes of the conventional cell."], "on_the_method": {"known_error": "On compounds with a large volume per atom in our tests, it missed measured formation enthalpies by 0.06 eV per atom and volumes by 1.7% on average. Its competing phases and elements may have used any of our builds. Put on one zero, their energies agreed within 0.13 meV per atom in nine of ten, but about one magnetic run in fifty ended in another state."}}, "run_times": {"relaxation_and_ground_state": ["The learned potential PET-OMat, first guess at the structure, which DFT may not use (15 atoms): 8 s on 4 vCPUs (Intel Xeon).", "r²SCAN+rVV10 single point, 3 runs (15 atoms): from 7 s (24 k-points, spin-polarised) to 9 s (112 k-points) on 16 vCPUs, summing to 25 s.", "r²SCAN+rVV10 relaxation, 4 runs (15 atoms): from 4 s (18 k-points, 2 steps) to 25 s (24 k-points, 7 steps) on 16 vCPUs, summing to 58 s.", "r²SCAN+rVV10 single point with band energies, 2 runs (15 atoms, 24 k-points): 7 s (bands at 104 k-points) and 18 s (bands at 68 k-points) on 16 vCPUs.", "Together these used 29 vCPU-minutes."]}}